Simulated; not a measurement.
{"formula": "Ca2ScRh5B2", "space_group": "P4/mbm", "property": "plasma frequency and Fermi velocity", "method": {"name": "r²SCAN", "program": "The DFT code and BoltzTraP2 26.3.1", "known_error": "In our tests on 28 metals, its plasma frequencies missed the measured ones by 13% in the median and were mostly too high, most of all in the magnets Fe and FeSn, at 1.7 and 2.6 times the measured."}, "notes": ["BoltzTraP2 interpolated the bands from 504 irreducible k-points. The sums over the Fermi surface are at 300 K, without spin–orbit coupling. The plasma frequency is Drude's, unscreened. All electrons are taken to have one mean free path λ, which isn't calculated. Correlations that make electrons heavier are left out."], "structure": {"cell": {"a": 9.819, "c": 3.037}, "sites": [["Ca", "4g", 0.1768, 0.6768, 0], ["Sc", "2a", 0, 0, 0], ["Rh", "2c", 0, 0.5, 0.5], ["Rh", "8j", 0.07, 0.2269, 0.5], ["B", "4g", 0.3786, 0.8786, 0]], "relaxed_in": "r²SCAN", "starting_structure": "a calculated one from the Alexandria database"}, "values": {"plasma_frequency_eV": 3.96, "rms_fermi_velocity_1e5_m_per_s": 4.97, "resistivity_times_mean_free_path_1e-16_ohm_m2": 16.7, "lowest_plasma_frequency_eV": 3.89, "highest_plasma_frequency_eV": 4.11, "resistivity_times_mean_free_path_along_best_axis_1e-16_ohm_m2": 14.0, "resistivity_times_mean_free_path_along_worst_axis_1e-16_ohm_m2": 18.4}, "ground_state": {"method": "r²SCAN", "program": "dft", "energy_above_hull_meV_per_atom": 36, "magnetic_order": "none"}, "notes_on_the_results": {"notes": ["The plasma frequency is 3.89 eV in the ab plane and 4.11 along c, with a root mean square of 3.96. On their own k-mesh, these sums have 0.36 states per eV and atom at the Fermi level.", "The resistivity times λ is 18.4 × 10⁻¹⁶ Ω m² in the ab plane and 14.0 along c, with a harmonic mean of 16.7."]}, "run_times": {"this_property": ["r²SCAN single point with band energies, 7 runs (20 atoms, 144 k-points): from 11 s (bands at 42 k-points) to 1.7 min (bands at 320 k-points) on 16 vCPUs, summing to 5.9 min.", "BoltzTraP2, band interpolation and Boltzmann transport, 4 runs (20 atoms, 15 bands): from 5 s (42 irreducible k-points) to 9 s (504 irreducible k-points) on 4 vCPUs (AMD EPYC), summing to 26 s.", "Together these used 96 vCPU-minutes."]}}